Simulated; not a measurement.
{"formula": "Ca2PdPt2", "space_group": "Immm", "property": "phonon-limited electrical resistivity", "method": {"name": "Harmonic phonons and their coupling to the electrons by linear response in PBEsol, with spin–orbit coupling, and then the Boltzmann equation, whose result our own script scales to the converged plasma energy", "program": "dft", "known_error": "In our tests on 16 heavy metals it gave 0.6 to 1.3 times the measured resistivities, and typically 0.85 times."}, "notes": ["The mesh of phonons stands for a supercell 12 Å wide. The electrons' smearing of 0.4 eV, with which the phonons were calculated, can hide a weak charge-density wave. For the sums over the Fermi surface, the phonons and their coupling were interpolated onto a much denser mesh.", "The resistivity that is given without an axis is the inverse of the conductivity's mean over directions, the mean free path is a mean too, and the plasma energy a root mean square.", "In our tests on 19 superconductors, which were without spin–orbit coupling, λ in PBEsol missed the value inferred from experiment by a factor of 1.4 on average.", "It's in PBEsol since we don't run r²SCAN's linear response with spin–orbit coupling."], "caution": "Some of these results are doubtful; see the notes after them.", "values": {"resistivity_300K_microohm_cm": 17, "resistivity_by_axis_300K_microohm_cm": {"a": 15, "b": 15, "c": 23}, "resistivity_rise_300K_percent_per_K": 0.35, "resistivity_77K_microohm_cm": 3.2, "resistivity_of_8nm_wire_along_best_of_three_axes_300K_microohm_cm": 30, "current_weighted_mean_free_path_300K_nm": 18, "drude_lifetime_300K_fs": 26, "electronic_thermal_conductivity_by_wiedemann_franz_300K_W_per_m_K": 43, "plasma_energy_eV": 3.3, "plasma_energy_by_axis_eV": {"a": 3.7, "b": 3.5, "c": 2.6}, "root_mean_square_fermi_speed_1e6_m_per_s": 0.5, "states_of_both_spins_at_fermi_level_per_eV_per_atom": 0.35, "electron_phonon_coupling_lambda": 0.2, "transport_electron_phonon_coupling": 0.18, "phonon_energy_below_which_half_of_the_transport_coupling_lies_meV": 11, "phonon_energy_below_which_half_of_the_resistivity_at_77K_lies_meV": 10}, "structure": {"cell": {"a": 4.529, "b": 5.43, "c": 8.485}, "sites": [["Ca", "4i", 0, 0, 0.3029], ["Pd", "2b", 0, 0.5, 0.5], ["Pt", "4g", 0, 0.2588, 0]], "relaxed_in": "r²SCAN", "starting_structure": "a calculated one from the Alexandria database"}, "ground_state": {"method": "r²SCAN", "program": "dft", "energy_above_hull_meV_per_atom": 3, "magnetic_order": "none"}, "notes_on_the_results": {"notes": ["The values aren't for the structure given, but for the one to which it relaxes again in PBEsol without spin–orbit coupling, where its volume is 2.1% smaller.", "In μΩ cm, the resistivity is 1207 times the transport coupling, λ_tr, over the square of the plasma energy in eV, times 0.97 for how fully 300 K excites the phonons, and times 0.88 for the rest: the current favours the states that scatter least, and the bands change within kT of the Fermi level. The rise with temperature and the value at 77 K are by Ziman's formula, which at 77 K lay 10 to 80% above the full Boltzmann equation in our tests.", "The wire is a square one along a, the best of three directions at right angles, whose walls scatter every electron diffusely. Wires in other directions may differ: in our two tests on cubic metals, they gave up to 7% more in NiAl, and about twice as much in ReO₃.", "The mean free path isn't scaled to the converged plasma energy, and its convergence with the mesh for the Fermi surface wasn't checked. With an eighth of the points on the mesh for the Fermi surface, the resistivity comes out 1% higher, and the wire's differs by under 1%. The density of states on the mesh for the Fermi surface is 4% above the converged one, so λ is probably about as much too high. The figure that is given for the states at the Fermi level is the converged one, and not the mesh's. The phonons' own mesh wasn't refined. At q = (0, 0.5, 0.5) and q = (0.5, 0, 0.5) in the reciprocal axes of the cell that is given, where a distortion would double the primitive cell, the phonons are merely interpolated, so an instability there could be missed."]}, "run_times": {"this_property": ["PBEsol single point, 2 runs (5 atoms): 8 s (5×5×5 k-mesh) and 17 s (864 k-points) on 4 vCPUs (Intel Xeon).", "PBEsol relaxation (5 atoms, 384 k-points, 6 steps): 16 s on 4 vCPUs (Intel Xeon).", "PBEsol+SOC DFPT electron–phonon coupling with its ground state, Boltzmann resistivity and Eliashberg equations (5 atoms, 432 k-points, 16-point q-mesh, 8,192-point fine k- and q-mesh): 4.0 h on 60 vCPUs (Intel Xeon).", "Together these used 243 vCPU-hours."]}}